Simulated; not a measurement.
{"formula": "Rb2CrO4", "space_group": "Pnma", "property": "surface energy and band edges", "of": {"face": "(1 0 0)", "termination": "Rb, with O at 0.10 Å beneath it as cut"}, "method": {"name": "r²SCAN on a slab, with HSE06 for the band edges that are marked so", "program": "dft", "known_error": "In our tests on ten faces, ionisation energies were on average 0.4 eV off in HSE06 and 0.8 in r²SCAN, and up to 1.1 and 1.7 too low (MgO), and seven faces' affinities 0.3 and 0.4 eV off on average, and up to 0.9 and 1.2; the surface energy is untested."}, "notes": ["The band edges are the crystal's own, and leave out the face's states in the gap.", "The cut breaks 24.7 Rb–O (2.84 to 3.43 Å) bonds per nm², for the two new faces together.", "The slab is bare and stoichiometric. A learned potential (PET-OMat) chose its cut and starting positions, from which r²SCAN relaxed it, with its middle held. A reconstruction may have been missed.", "The remaining notes are on the crystal's structure and ground state.", "In a chromate or an alkali metal's vanadate, the gap in r²SCAN can be too wide, as four were by 15 to 23% in our tests."], "values": {"surface_energy_J_per_m2": 0.33, "ionisation_energy_eV": 5.83, "electron_affinity_eV": 2.41, "ionisation_energy_hse06_eV": 6.58, "electron_affinity_hse06_eV": 1.98, "gap_at_face_eV": 3.28, "filled_surface_states_above_valence_top_eV": 0.14, "tensile_surface_stress_averaged_over_directions_N_per_m": 0.1, "outer_atoms_move_out_from_slab_middle_A": {"Rb": -0.29}}, "structure": {"cell": {"a": 8.007, "b": 6.042, "c": 10.714}, "sites": [["Rb", "4c", 0.0161, 0.25, 0.1964], ["Rb", "4c", 0.3327, 0.25, 0.9106], ["Cr", "4c", 0.2666, 0.25, 0.5786], ["O", "4c", 0.2053, 0.25, 0.4319], ["O", "4c", 0.471, 0.25, 0.5863], ["O", "8d", 0.1928, 0.0279, 0.6476]], "relaxed_in": "r²SCAN", "starting_structure": "a measured one from the Crystallography Open Database", "slab": {"atoms": 84, "thickness_A": 24.0, "surface_cell": {"a": 6.04, "b": 10.71, "gamma": 90.0}}}, "ground_state": {"method": "r²SCAN", "program": "dft", "energy_above_hull_meV_per_atom": 0, "magnetic_order": "none"}, "notes_on_the_results": {"notes": ["Another cut of this face gives 0.34 J/m²."]}, "run_times": {"this_property": ["The learned potential PET-OMat, first guess at the structure, which DFT may not use (28 atoms): 9 s on 4 vCPUs (Intel Xeon).", "The learned potential PET-OMat, screening and relaxations of candidate slabs, 3 runs (at most 128 atoms): from 2.2 min (1 face) to 12 min (13 faces) on 16 vCPUs, summing to 18 min.", "r²SCAN relaxation in a fixed cell (28 atoms, 6 k-points, cell with vacuum, 6 steps): 92 s on 4 vCPUs (Intel Xeon Platinum 8488C).", "r²SCAN single point, 3 runs (28 atoms): from 27 s (36 k-points) to 55 s (12 k-points, cell with vacuum) on 4 vCPUs (Intel Xeon), summing to 1.9 min.", "r²SCAN relaxation in a fixed cell, 7 runs (cell with vacuum): from 25 s (56 atoms, 4 k-points, 6 steps) to 75 s (84 atoms, 6 k-points, 6 steps) on 16 vCPUs, summing to 5.4 min.", "r²SCAN single point, 9 runs (cell with vacuum): from 13 s (56 atoms, 8 k-points) to 41 s (84 atoms, 6 k-points) on 16 vCPUs, summing to 3.2 min.", "r²SCAN single point, 3 runs: from 19 s (28 atoms, 24 k-points) to 58 s (56 atoms, 4 k-points, cell with vacuum) on 4 vCPUs (Intel Xeon), summing to 1.7 min.", "r²SCAN single point with band energies, 4 runs (cell with vacuum): from 37 s to 72 s (both of those: 84 atoms, 8 k-points, bands at 14 k-points) on 16 vCPUs, summing to 3.6 min.", "r²SCAN single point with band energies, 2 runs (28 atoms, bands at 1 k-point): 18 s (12 k-points) and 34 s (18 k-points) on 4 vCPUs (Intel Xeon).", "HSE06 single point with band energies (28 atoms, 12 k-points, bands at 1 k-point): 13 s on 16 vCPUs (AMD EPYC).", "HSE06 single point, 4 runs (4 k-points, cell with vacuum): from 22 s (28 atoms) to 3.5 min (56 atoms) on 16 vCPUs (AMD EPYC), summing to 6.0 min.", "Together these used 10 vCPU-hours.", "These runs were for 4 cuts of its faces together."]}}